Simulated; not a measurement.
{"subject": "Segregation of P to the coincidence interface of Cu(111) with Ta-terminated rock-salt TaN(111)", "series": ["Guests at the coincidence interface of Cu(111) with Ta-terminated rock-salt TaN(111), in which the guest changes", "P at the interfaces of Cu (fcc), in which the other material or the faces that meet changes"], "method": "Plane-wave PAW r²SCAN, at a cutoff of 510 eV, with no spin–orbit coupling, zero-point energy or entropy. The periodic cell has 154 sites and one guest for every 0.72 nm² of the interface, 9.1 Å from its images. Its size is fixed, and its second interface, whose atoms are held, is 14.6 Å away across the Cu. The learned potential PET-MAD proposed forms at the interface from 100 starts. r²SCAN relaxed 8 of those forms, mostly the likeliest to be lowest. The perfect crystal, in a cell of 108 sites, was searched likewise. The starts had the guest both on sites and in holes, and an atom that it replaces goes to the perfect crystal. A guest beside a vacancy wasn't tried, and a large one may lie lower there. Nor was it tried on the sites of the TaN or inside that, where it may lie lower. Relaxations ran to 0.015 eV/Å, looser than the program's default, on 6 k-points with a Gaussian smearing of 0.25 eV. Each energy is a single point on 33 k-points, at a smearing of 0.15 eV, with a search for lower electronic states, extrapolated to no smearing. In those the program solves a few k-points and interpolates to the rest, which isn't its default, and the search's trials take a coarser mesh. The other cells' meshes are about as dense. The other methods are such single points on r²SCAN's lowest structures, scaled to their own volume of Cu: PBEsol (480 eV, lengths × 0.9964) and RPBE (480 eV, lengths × 1.0269). Neighbours are an element's atoms up to 1.25 times as far as its nearest. A segregation energy is a form's energy less that of the guest's lowest form in the perfect crystal, so a negative one means that the interface binds it. Whether the guest would dissolve or precipitate isn't tested.", "known_errors": "In our tests on 6 cases at interfaces, twice the area moved the lowest segregation energy by 0.04 eV on average (8% of the mean size, and at most 0.11 eV), and the change in the work of separation by 0.07 eV on average (8% of the mean size, and at most 0.18 eV). Harder searches on other potentials found a form over 0.05 eV lower, in the bulk or at the interface, in none of 20 random cases, and on the faces in 4 of 20. None of those tests had a compound wire or SiO2. ", "lab_check": "Too few measurements could be compared to pass or fail our segregation energies at interfaces. Against the only one, a loosely measured enthalpy at Al's interface with Al₂O₃, r²SCAN bound the guest too weakly, by 57% of the measured size.", "clean_interface": {"method": "r²SCAN", "surface_cells_of_wire_and_partner": [13, 9], "angle_between_their_shortest_lattice_vectors_deg": 13.9, "wire_strain_percent": 0, "partner_principal_strains_percent": [-2.3, -2.3], "wire_thickness_A": 14.6, "partner_thickness_A": 10.1, "wire_atoms_in_a_full_layer": 13, "wire_atoms_added_at_the_interface": 0, "wires_outer_layers": [{"atoms": 13, "spacing_from_the_partners_first_layer_A": 2.23}], "pairs_across_the_interface": {"Cu-N": {"shortest_A": 3.46}, "Cu-Ta": {"shortest_A": 2.46, "within_3.62_A": {"pairs_per_nm2": 52.8, "mean_A": 2.85}}}, "work_of_separation_J_m2": 4.08, "work_of_parting_one_layer_within_the_wire_J_m2": 2.9, "partner": "Every layer of it has distorted, by 0.15 to 0.3 Å.", "found_by": "learned potentials' searches over translations and the number of the wire's atoms, with the lowest forms relaxed in r²SCAN. The orientation and termination were chosen, and the interface was kept sharp."}, "in_the_perfect_crystal": [{"form": "in place of Cu", "r²SCAN": {"site_without_the_guest": {"neighbours": "12 Cu at a mean 2.53 Å", "Voronoi_volume_A3": 11.4}, "guest_to_neighbours_A": {"Cu": [2.53, 2.53, 2.53, 2.53, 2.53, 2.53, 2.53, 2.53, 2.53, 2.53, 2.53, 2.53]}, "guest_Voronoi_volume_A3": 11.4, "largest_move_of_the_host_A": 0.03, "guest_Bader_charge_e": -0.57}}], "at_the_interface": [{"form": "in place of Cu, 1.6 Å from the plane (the tightest site)", "such_places_per_nm2": 1.39, "r²SCAN": {"site_without_the_guest": {"neighbours": "9 Cu at a mean 2.43 Å and 1 Ta at a mean 2.46 Å", "Voronoi_volume_A3": 11.0}, "guest_to_neighbours_A": {"Cu": [2.25, 2.26, 2.26, 2.47, 2.47, 2.48, 2.49, 2.5, 2.55], "Ta": [2.41]}, "guest_Voronoi_volume_A3": 10.6, "largest_move_of_the_host_A": 0.14, "guest_Bader_charge_e": -0.69, "segregation_energy_eV": -1.15}}, {"form": "in place of Cu, 1.1 Å from the plane", "such_places_per_nm2": 1.39, "r²SCAN": {"site_without_the_guest": {"neighbours": "9 Cu at a mean 2.56 Å and 3 Ta at a mean 2.87 Å", "Voronoi_volume_A3": 12.5}, "guest_off_that_site_A": 0.39, "guest_to_neighbours_A": {"Cu": [2.28, 2.33, 2.36, 2.44, 2.46, 2.76], "Ta": [2.45, 2.65, 2.84]}, "guest_Voronoi_volume_A3": 12.2, "largest_move_of_the_host_A": 0.2, "guest_Bader_charge_e": -0.89, "segregation_energy_eV": -0.83}}, {"form": "in place of Cu, 1.1 Å from the plane", "such_places_per_nm2": 1.39, "r²SCAN": {"site_without_the_guest": {"neighbours": "9 Cu at a mean 2.57 Å and 3 Ta at a mean 2.84 Å", "Voronoi_volume_A3": 12.5}, "guest_off_that_site_A": 0.35, "guest_to_neighbours_A": {"Cu": [2.34, 2.35, 2.37, 2.38, 2.51, 2.66], "Ta": [2.49, 2.59, 2.87]}, "guest_Voronoi_volume_A3": 12.2, "largest_move_of_the_host_A": 0.19, "guest_Bader_charge_e": -0.89, "segregation_energy_eV": -0.79}}, {"form": "in place of Cu, 1.1 Å from the plane", "such_places_per_nm2": 1.39, "r²SCAN": {"site_without_the_guest": {"neighbours": "9 Cu at a mean 2.57 Å and 2 Ta at a mean 2.73 Å", "Voronoi_volume_A3": 12.6}, "guest_off_that_site_A": 0.37, "guest_to_neighbours_A": {"Cu": [2.3, 2.36, 2.37, 2.4, 2.47, 2.69], "Ta": [2.47, 2.6, 2.88]}, "guest_Voronoi_volume_A3": 12.2, "largest_move_of_the_host_A": 0.2, "guest_Bader_charge_e": -0.88, "segregation_energy_eV": -0.77}}, {"form": "in place of Cu, 1.1 Å from the plane", "such_places_per_nm2": 1.39, "r²SCAN": {"site_without_the_guest": {"neighbours": "8 Cu at a mean 2.52 Å and 3 Ta at a mean 2.77 Å", "Voronoi_volume_A3": 12.5}, "guest_to_neighbours_A": {"Cu": [2.37, 2.45, 2.48, 2.5, 2.53, 2.55, 2.59, 2.9], "Ta": [2.58, 2.65, 2.83]}, "guest_Voronoi_volume_A3": 12.4, "largest_move_of_the_host_A": 0.17, "guest_Bader_charge_e": -0.89, "segregation_energy_eV": -0.63}}, {"form": "in place of Cu, 1.0 Å from the plane", "such_places_per_nm2": 1.39, "r²SCAN": {"site_without_the_guest": {"neighbours": "9 Cu at a mean 2.57 Å and 3 Ta at a mean 2.79 Å", "Voronoi_volume_A3": 12.5}, "guest_to_neighbours_A": {"Cu": [2.34, 2.47, 2.49, 2.5, 2.53, 2.53, 2.64], "Ta": [2.56, 2.67, 2.83]}, "guest_Voronoi_volume_A3": 12.4, "largest_move_of_the_host_A": 0.17, "guest_Bader_charge_e": -0.88, "segregation_energy_eV": -0.59}}, {"form": "in place of Cu, 1.0 Å from the plane (the roomiest site)", "such_places_per_nm2": 1.39, "r²SCAN": {"site_without_the_guest": {"neighbours": "9 Cu at a mean 2.58 Å and 3 Ta at a mean 2.81 Å", "Voronoi_volume_A3": 12.8}, "guest_to_neighbours_A": {"Cu": [2.34, 2.4, 2.45, 2.51, 2.52, 2.55, 2.82], "Ta": [2.57, 2.67, 2.8]}, "guest_Voronoi_volume_A3": 12.5, "largest_move_of_the_host_A": 0.18, "guest_Bader_charge_e": -0.93, "segregation_energy_eV": -0.52}}], "lowest_form": {"segregation_energy_eV": {"r²SCAN": -1.15, "PBEsol": -1.13, "RPBE": -1.11}, "agreement": "The methods agree on the sign. In r²SCAN, PBEsol and RPBE the interface binds the guest. They span 0.04 eV, or 3% of the largest."}, "cohesion": {"method": "The cell is parted between its two materials by 13 Å of vacuum, with a dipole correction, and relaxed. The change in the work of separation is the guest's energy on the faces less that in its lowest form at the interface (Rice and Wang's measure), so a positive one strengthens it and a negative one embrittles it. This is ideal brittle parting, with no plasticity, and it matters only as far as the guest gathers there. r²SCAN relaxed 8 of the potential's forms on the faces. The two materials stay joined at the cell's second interface.", "lab_check": "This sort missed its lab check, of the sign of a guest's effect on adhesion. With the guest in the lowest form that counted on either face, r²SCAN (in some cases r²SCAN+rVV10) had the right sign in 12 of 13 cases where it lowers a measured adhesion, and in 6 of 11 where it raises one (3 of 11 before we found values on oxides' faces unsound, and stopped counting them). With the guest kept on the wire's face those were 9 of 13 and 9 of 11. Most of the measurements are loose, and a bare face can be far more reactive than a real one.", "doubts": ["Some of these results are doubtful; see the notes after them."], "with_the_guest_on_the_face_of_the_wire": {"form": "in place of Cu, in the outermost plane of the face of Cu", "r²SCAN": {"site_without_the_guest": {"neighbours": "9 Cu at a mean 2.52 Å"}, "guest_to_neighbours_A": {"Cu": [2.5, 2.5, 2.5, 2.5, 2.51, 2.51, 2.52, 2.52, 2.52]}, "largest_move_of_the_host_A": 0.06, "guest_Bader_charge_e": -0.62, "change_in_work_function_eV": -0.1, "segregation_energy_eV": -1.0}, "change_in_work_of_separation_eV_per_guest": {"r²SCAN": 0.15, "PBEsol": 0.25, "RPBE": 0.31}}, "with_the_guest_on_the_face_of_the_other_material": {"form": "added, 1.8 Å beyond the outermost plane of the face of TaN", "r²SCAN": {"guest_to_neighbours_A": {"Ta": [2.43, 2.53, 2.53]}, "largest_move_of_the_host_A": 0.18, "guest_Bader_charge_e": -1.17, "change_in_work_function_eV": 0.17, "segregation_energy_eV": -2.75}}, "notes_on_the_results": {"doubts": ["The clean Cu parts more easily within itself, so this isn't where the joint would break, and its own atoms may also gain by staying on the other face."]}}, "structure": {"about": "The lowest form at the interface, relaxed in r²SCAN, in Å, from the guest outwards. The interface is normal to z.", "cell": [[8.849, 2.19, 0.0], [-6.321, 6.569, 0.0], [-0.134, -0.083, 24.787]], "atoms": "P 0.00 0.00 0.00; Cu -0.03 -1.48 -1.70; Cu -1.27 0.80 -1.69; Cu 1.32 0.73 -1.69; Ta 0.02 0.04 2.41; Cu -0.81 2.27 0.53; Cu 2.38 -0.37 0.55; Cu 0.83 -2.28 0.54; Cu -1.55 -1.87 0.56; Cu -2.40 0.43 0.57; Cu 1.60 1.91 0.53; Cu -2.62 -1.39 -1.57; Cu 2.55 -1.55 -1.57; Cu 0.10 3.00 -1.58; Cu -1.27 -0.71 -3.70; Cu 1.29 -0.73 -3.69; Cu 0.02 1.50 -3.69; Cu -1.23 -3.58 -1.49; Cu -2.48 2.89 -1.49; Cu 3.74 0.74 -1.49; Ta 2.19 -2.14 2.73; Ta -2.12 2.26 2.75; Ta -2.97 -0.79 2.79; Ta 0.82 2.97 2.78; Ta 3.00 0.77 2.79; Cu 1.27 -3.66 -1.55; Cu -3.80 0.77 -1.54; Ta -0.88 -2.96 2.81; N -1.16 -1.11 3.88; Cu 2.58 2.95 -1.55; N 1.61 -0.46 3.96; N -0.41 1.64 3.96; Cu 3.90 -2.32 0.60; Cu -3.90 2.37 0.64; Cu 0.02 -2.92 -3.67; Cu -2.53 1.49 -3.67; Cu 2.56 1.49 -3.66; Cu -4.85 0.03 0.64; Cu 4.88 0.01 0.61; N 0.90 -3.25 3.96; N -3.23 0.99 3.99; Cu -2.51 -2.90 -3.58; Cu 3.81 -0.71 -3.58; Cu -1.25 3.67 -3.59; Cu -3.80 -0.70 -3.63; N 2.37 2.33 4.15; Cu 2.55 -2.93 -3.64; Cu 1.30 3.69 -3.64; Cu 5.07 -1.44 -1.49; Ta -1.64 0.45 5.38; Ta 0.37 -1.66 5.37; Ta 1.10 1.07 5.43; Cu 0.02 0.02 -5.72; Ta 5.08 -1.42 2.81; Ta -5.06 1.46 2.92; N 3.80 -2.65 4.07; N 4.60 0.19 4.19; Cu -1.25 -2.18 -5.71; Cu 2.57 0.02 -5.70; Cu -1.25 2.23 -5.71; Cu -2.53 0.02 -5.73; Cu 1.29 -2.19 -5.73; Cu 1.30 2.23 -5.72; Ta -2.41 -2.32 5.40; Ta 3.21 -1.07 5.43; Ta -0.96 3.25 5.43; Cu -5.04 1.48 -3.66; Cu -6.39 2.04 0.64; Cu 6.41 -2.04 0.61; N -0.14 -0.13 6.91; Ta -4.62 -0.15 5.23; Ta -3.82 2.66 5.37; Cu 3.82 -2.17 -5.67; N 0.87 2.98 6.50; N 3.00 0.77 6.51; Cu -3.78 2.21 -5.76; N -3.12 -0.69 6.68; N -0.83 -3.08 6.71; N 1.95 -2.33 6.83; N -2.26 2.05 6.83; Cu 5.08 0.02 -5.67; Cu -5.03 0.03 -5.75; Cu 0.01 -1.46 -7.74; Cu 1.32 0.76 -7.74; Cu -1.25 0.78 -7.75; N 6.67 -1.98 4.19; Ta 1.71 -0.46 7.95; Ta -0.40 1.72 7.95; Ta -1.47 -1.40 7.95; Cu -2.52 -1.45 -7.76; Cu 2.58 -1.44 -7.76; Cu 0.02 2.97 -7.75; N 5.07 -1.43 6.42; Ta 2.32 2.25 7.94; N -5.14 1.40 6.74; Cu -1.26 -3.64 -7.79; Ta -6.66 1.99 5.23; Cu -2.51 2.97 -7.80; Cu 3.85 0.75 -7.79; Cu 1.29 -3.63 -7.85; Cu -3.77 0.76 -7.85; Cu 2.56 2.94 -7.84; Cu 6.34 -2.16 -5.67; Cu -6.30 2.21 -5.75; Ta -3.49 0.84 8.13; Ta 0.70 -3.52 8.14; Ta 4.53 0.07 7.94; Ta 3.83 -2.63 7.91; Cu 5.09 -1.43 -7.76; N 0.34 -1.71 9.24; N -1.70 0.40 9.24; N 1.10 1.08 9.41; Cu 1.30 -0.75 -9.72; Cu 0.07 1.52 -9.72; Cu -1.28 -0.68 -9.74; N 3.22 -1.06 9.35; N -0.98 3.25 9.35; N -2.63 -2.56 9.37; Cu -0.07 -2.93 -9.86; Cu 2.64 1.41 -9.85; Cu -2.48 1.59 -9.88; N -3.80 2.68 9.21; N -4.80 -0.42 9.27; Ta 6.54 -2.05 7.94; Cu -2.53 -2.89 -9.87; Cu -1.21 3.71 -9.86; Cu 3.85 -0.73 -9.86; Cu -3.71 -0.69 -9.95; Cu 2.52 -2.86 -9.93; Cu 1.29 3.63 -9.94; Ta -0.16 -0.15 10.74; Ta 0.74 2.85 10.62; Ta 2.84 0.68 10.63; Ta -3.07 -0.82 10.57; Ta -2.28 2.04 10.62; Ta -0.88 -3.02 10.59; Ta 2.00 -2.33 10.61; Cu -5.03 1.48 -9.96; Cu 0.05 0.05 -11.58; N -6.94 1.79 9.28; Ta 4.93 -1.57 10.52; Ta -5.15 1.38 10.49; Cu 2.46 -0.38 -11.92; Cu 0.90 -2.23 -11.95; Cu 1.57 1.92 -11.93; Cu -1.51 -1.88 -11.95; Cu -0.84 2.34 -11.94; Cu -2.36 0.39 -11.97; Cu 3.92 -2.31 -12.03; Cu -3.85 2.35 -12.06; Cu -4.86 0.02 -12.07; Cu 4.93 0.01 -12.06; Cu -6.35 2.07 -12.08; Cu 6.45 -2.01 -12.05"}, "run_times": ["relaxations with the learned potential PET-MAD, which propose the guest's sites, 3 runs (108 to 154 atoms): 177 to 392 s each on 16 vCPUs (AMD EPYC).", "r²SCAN relaxation, 4 runs (108 to 109 atoms): 95 to 232 s each on 8 vCPUs (AMD EPYC, Intel Xeon).", "r²SCAN single point, with a search for lower electronic states, in the DFT code, 3 runs (108 to 154 atoms): 36 to 99 s each on one H200.", "r²SCAN single point, with a search for lower electronic states, in the DFT code (108 atoms): 1,045 s on 16 vCPUs (AMD EPYC 9755).", "PBEsol stresses of the perfect crystal, for its lattice, in the DFT code (1 atoms): 4 s on 16 vCPUs (AMD EPYC).", "PBEsol single point, with a search for lower electronic states, in the DFT code, 3 runs (108 to 154 atoms): 512 to 943 s each on 16 vCPUs (AMD EPYC, Intel Xeon, Intel Xeon 6975P-C).", "PBEsol single point, with a search for lower electronic states, in the DFT code, 2 runs (108 to 154 atoms): 22 to 44 s each on one H200.", "RPBE stresses of the perfect crystal, for its lattice, in the DFT code (1 atoms): 5 s on 16 vCPUs (AMD EPYC).", "RPBE single point, with a search for lower electronic states, in the DFT code, 3 runs (108 to 154 atoms): 506 to 1,044 s each on 16 vCPUs (AMD EPYC, Intel Xeon, Intel Xeon 6975P-C).", "RPBE single point, with a search for lower electronic states, in the DFT code, 4 runs (108 to 155 atoms): 30 to 60 s each on one H100.", "r²SCAN relaxation, in which at least one calculation stopped for want of memory: 222 s on 8 vCPUs (AMD EPYC).", "r²SCAN relaxation, 10 runs (154 to 155 atoms): 307 to 1,269 s each on 16 vCPUs (AMD EPYC, Intel Xeon, Intel Xeon 6975P-C).", "r²SCAN relaxation, 10 runs (154 to 155 atoms): 19 to 74 s each on one H100.", "r²SCAN single point, with a search for lower electronic states, in the DFT code, 11 runs (154 to 155 atoms): 61 to 143 s each on one H100.", "r²SCAN relaxation (154 atoms): 34 s on one H200.", "PBEsol single point, with a search for lower electronic states, in the DFT code, 3 runs (154 to 155 atoms): 45 to 57 s each on one H100.", "RPBE single point, with a search for lower electronic states, in the DFT code (154 atoms): 50 s on one H200."]}